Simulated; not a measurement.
{"formula": "SrMgZnAl2", "space_group": "Imm2", "property": "Bader charges", "method": {"name": "r²SCAN, with Bader's analysis of the density", "program": "our DFT code", "known_error": "In our tests on over 100 crystals, our DFT code's and VASP's mean charges of an element differed by 0.01 e in the median, and by about 0.3 e at most, in perchlorates, where our DFT code's match a calculation with all the electrons."}, "notes": ["Sites are numbered by element in the order of the structure's list, and are given only where an element's atoms differ by 0.05 e or more.", "A Bader charge is not an oxidation state: in a salt it's usually smaller, and in an alloy it also counts how the atoms share the space.", "Our own script averages the atoms' charges, and gives any maximum of the density on a bond between two like atoms of a non-metal or metalloid to those atoms.", "Electrons between the atoms, as in an electride, count as an atom's unless the density has a maximum there."], "values": {"mean_charges_e": {"Sr": 1.33, "Mg": 1.4, "Zn": -1.54, "Al": -0.6}, "charges_of_unlike_sites_e": {"Al1": -0.94, "Al2": -0.25}, "mean_basin_volumes_Å3": {"Sr": 20.2, "Mg": 8.0, "Zn": 30.9, "Al": 27.3}}, "structure": {"cell": {"a": 4.398, "b": 4.477, "c": 11.551}, "sites": [["Sr", "2a", 0, 0, 0], ["Mg", "2b", 0, 0.5, 0.246], ["Zn", "2a", 0, 0, 0.61], ["Al", "2a", 0, 0, 0.3885], ["Al", "2b", 0, 0.5, 0.7465]], "relaxed_in": "r²SCAN", "starting_structure": "a calculated one from the Alexandria database"}, "ground_state": {"method": "r²SCAN", "program": "our DFT code", "energy_above_hull_meV_per_atom": 15, "magnetic_order": "none"}, "run_times": {"this_property": ["Our DFT code, r²SCAN single point with Bader charges (5 atoms, 864 k-points): 20 s on 4 vCPUs (AMD EPYC)."]}}